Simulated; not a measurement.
{"formula": "Nb6AuAl", "space_group": "Pm-3", "property": "optical response and colour of a metal", "method": {"name": "r²SCAN", "program": "dft", "known_error": "In our tests on 21 metals, its reflectance near 633 nm missed the measured one by 4 percentage points in the median, but by 19 to 28 in copper, TiN and AuAl₂, and in an earlier test by 38 in VN."}, "notes": ["The spectrum is that of independent particles, without local fields or spin–orbit coupling. The free electrons' damping isn't calculated, but taken as 0.1 eV. The transitions between bands are smeared by 0.1 eV, and their lifetimes, which would smooth peaks and dips, are left out.", "A reflectance is a flat surface's at normal incidence, and the colour is that of its mirror reflection in daylight. They and ε are means over polarisations. The film is free-standing and has that mean ε, and the sunlight is AM1.5G. The sphere is far smaller than the wavelength, and a value for a range is a mean over photon energy.", "These are the figures of the magnetic order that is given, and can change much with that order. The plasma energy and colour can be far off if the moments are false.", "The lowest plasmon is taken as the first energy at which ε₁ rises through zero with an ε₂ under 2, or under 5 if that zero is sharp. The strongest peak of energy loss can lie far higher. Over 8 eV ε₁ often grazes zero, so the plasmon can be many eV wide, and another zero could have counted. Its energy hasn't been tested against measurement."], "caution": "The crystal's structure or ground state is in some doubt; see the notes after the results.", "structure": {"cell": {"a": 5.202}, "sites": [["Nb", "6f", 0.2512, 0, 0.5], ["Au", "1a", 0, 0, 0], ["Al", "1b", 0.5, 0.5, 0.5]], "relaxed_in": "r²SCAN", "starting_structure": "a guess, made by putting other elements into another crystal's structure, and relaxing or resizing it with learned potentials"}, "values": {"unscreened_plasma_energy_of_free_electrons_eV": 3.32, "lowest_plasmon_eV": 18.89, "interband_onset_eV": null, "reflectance_percent": {"450 nm": 59, "550 nm": 62, "633 nm": 66, "650 nm": 67}, "permittivity_at_633_nm": {"ε1": -9.5, "ε2": 30}, "interband_ε2": {"0.5 eV": 104, "0.75 eV": 67, "1 eV": 64, "1.25 eV": 50, "1.5 eV": 37, "2 eV": 28, "3 eV": 21, "5 eV": 9.2}, "plasmonic_quality_−ε1/ε2_at_633_nm": 0.32, "colour_CIELAB": {"L*": 83, "a*": 2, "b*": 3, "C*": 4}, "sunlight_absorbed_by_an_opaque_piece_percent": 34, "daylight_through_a_10_nm_film_percent": 17, "absorption_of_a_small_sphere_in_water_um2_per_um3": {"400 to 700 nm": 11, "700 to 1350 nm": 3.3}, "mean_interband_ε2_from_800_to_2500_nm": 60}, "ground_state": {"method": "r²SCAN", "program": "dft", "energy_above_hull_meV_per_atom": 20, "magnetic_order": "ferromagnetic", "kind_of_order_is_decided_in_this_method": false}, "notes_on_the_results": {"notes": ["The mean ε₁ first rises through zero at 0.76 eV, but with an ε₂ of 70 that is too damped to count as a plasmon. The lowest zero that is sharp, or has little loss, is the plasmon at 18.89 eV.", "Up to 8 eV, the mean ε₂ of the transitions between bands has a local peak of 12 at 6.0 eV. It is already over 1 at 0.3 eV, the lowest energy that is looked at, so no onset is given. A clear window, in which it stays under 1 just above the plasmon, is looked for only where the plasmon lies under 5 eV.", "The absorption of a small sphere of it in water has no strong, clear peak between 0.5 and 5 eV, but rises to 58 μm² per μm³ by 5 eV. The sphere's plasmon needs ε₁ near −3.5 and a small ε₂.", "The remaining notes are on the crystal's structure and ground state.", "The magnetic order is undecided, since the lowest states are too close to rank with confidence. DFT often gives a metal weak moments that the real one lacks, so this one's may not be real."]}, "run_times": {"this_property": ["r²SCAN single point with independent-particle optics (8 atoms, 686 k-points, 125 bands, k·p interpolation between the k-points, spin-polarised): 74 s on 4 vCPUs (AMD EPYC)."]}}